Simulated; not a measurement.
{"formula": "Y2CoGa8", "space_group": "P4/mmm", "property": "optical response and colour of a metal", "method": {"name": "r²SCAN", "program": "dft", "known_error": "In our tests on 21 metals, its reflectance near 633 nm missed the measured one by 4 percentage points in the median, but by 19 to 28 in copper, TiN and AuAl₂, and in an earlier test by 38 in VN."}, "notes": ["The spectrum is that of independent particles, without local fields or spin–orbit coupling. The free electrons' damping isn't calculated, but taken as 0.1 eV. The transitions between bands are smeared by 0.1 eV, and their lifetimes, which would smooth peaks and dips, are left out.", "A reflectance is a flat surface's at normal incidence, and the colour is that of its mirror reflection in daylight. They and ε are means over polarisations. The film is free-standing and has that mean ε, and the sunlight is AM1.5G. The sphere is far smaller than the wavelength, and a value for a range is a mean over photon energy.", "The lowest plasmon is taken as the first energy at which ε₁ rises through zero with an ε₂ under 2, or under 5 if that zero is sharp. The strongest peak of energy loss can lie far higher. Over 8 eV ε₁ often grazes zero, so the plasmon can be many eV wide, and another zero could have counted. Its energy hasn't been tested against measurement.", "The remaining notes are on the crystal's structure and ground state.", "r²SCAN puts the magnetic metals Cr, Fe and Co too low in energy beside many of their compounds, so one that has been made can seem unstable, most of all where that element is among its competing phases."], "structure": {"cell": {"a": 4.206, "c": 11.024}, "sites": [["Y", "2g", 0, 0, 0.3055], ["Co", "1a", 0, 0, 0], ["Ga", "2e", 0, 0.5, 0.5], ["Ga", "2h", 0.5, 0.5, 0.3017], ["Ga", "4i", 0, 0.5, 0.1151]], "relaxed_in": "r²SCAN", "starting_structure": "a calculated one from the Materials Project"}, "values": {"unscreened_plasma_energy_of_free_electrons_eV": 5.1, "least_unscreened_plasma_energy_over_polarisations_eV": 3.25, "polarisation_of_plasmon_and_onset": "across c", "lowest_plasmon_eV": 14.62, "interband_onset_eV": null, "reflectance_percent": {"450 nm": 62, "550 nm": 63, "633 nm": 65, "650 nm": 64}, "permittivity_at_633_nm": {"ε1": -5.4, "ε2": 33}, "interband_ε2": {"0.5 eV": 42, "0.75 eV": 34, "1 eV": 44, "1.25 eV": 39, "1.5 eV": 35, "2 eV": 31, "3 eV": 18, "5 eV": 6.9}, "plasmonic_quality_−ε1/ε2_at_633_nm": 0.17, "colour_CIELAB": {"L*": 84, "a*": 0, "b*": 2, "C*": 2}, "sunlight_absorbed_by_an_opaque_piece_percent": 35, "daylight_through_a_10_nm_film_percent": 15, "width_of_hyperbolic_range_eV": 0.0, "absorption_of_a_small_sphere_in_water_um2_per_um3": {"400 to 700 nm": 11, "700 to 1350 nm": 3.8}, "mean_interband_ε2_from_800_to_2500_nm": 38}, "ground_state": {"method": "r²SCAN", "program": "dft", "energy_above_hull_meV_per_atom": 21, "magnetic_order": "none"}, "notes_on_the_results": {"notes": ["The free electrons' plasma energy is 5.10 eV (5.8 across c and 3.3 along c). The plasmon is given for light polarised across c, where the crystal conducts best. That polarisation's ε₁ first rises through zero at 1.30 eV, but with an ε₂ of 32 that is too damped to count as a plasmon. The lowest zero that is sharp, or has little loss, is the plasmon at 14.62 eV.", "Up to 8 eV, the mean ε₂ of the transitions between bands has a local peak of 43 at 1.0 eV. For light polarised across c, the ε₂ of the transitions between bands is already over 1 at 0.3 eV, the lowest energy that is looked at, so no onset is given. A clear window, in which it stays under 1 just above the plasmon, is looked for only where the plasmon lies under 5 eV.", "At 633 nm, by axis, ε is −9.1 + 29i across c and 2.1 + 39i along c. Depending on the polarisation, it reflects 66% across c and 63% along c, a contrast of 2 points by the unrounded values.", "The absorption of a small sphere of it in water has no strong, clear peak between 0.5 and 5 eV, but rises to 77 μm² per μm³ by 5 eV. The sphere's plasmon needs ε₁ near −3.5 and a small ε₂.", "From 0.40 eV to 1.21 eV, ε₁ is negative for one polarisation and positive for another, and that is the widest of several such stretches. But to count as hyperbolic it has to be larger in size than ε₂ in both, and no such range is 0.05 eV wide. Within that stretch it comes nearest at 0.80 eV, where ε is −24 + 33i across c and 31 + 56i along c."]}, "run_times": {"this_property": ["r²SCAN single point with independent-particle optics (11 atoms, 300 k-points, 73 empty bands): 13 min on 4 vCPUs (AMD EPYC)."]}}